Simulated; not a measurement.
{"formula": "Tb4N2Te3", "space_group": "Pnna", "property": "orbital make-up of the electronic states", "method": {"name": "r²SCAN+rVV10, with Löwdin's projections of the states", "program": "our DFT code", "known_error": "In our tests on 61 crystals, our DFT code and VASP agreed within 0.05 eV on a centre and 1 point on a share nine times in ten, but another choice of orbitals often changes a share by 10 to 60% of itself, and typically moves a centre by 0.1 eV, or by 0.3 for an early metal's d and 0.7 for a metal's p."}, "notes": ["Our DFT code projects the states on free atoms' orbitals, made orthogonal by Löwdin's method, and our own script averages over energy, so counts and shares are approximate.", "A shell's centre is the mean energy of the middle 80% of its filled states, over all its element's atoms, and its marks are the means around their 10% and 90% points. Its count includes its share of the bonds, so a formally empty shell has one too.", "What a shell has below the lowest energy that is counted, as in the 2s bands of N, O and F, is left out, so its count can be short.", "Energies are from the valence-band top, and states are counted down to −12 eV, or −17 for Te 5s. A shell may have gaps between its marks, so its centre is a mean and needn't be a level. Weight in a distant band can pull a mark far out, and the centre too.", "The shares of the highest filled and the lowest empty state are means over any states that are degenerate with them. Those within 0.3 eV can differ, since a flatter band nearby can outweigh that state.", "The rest of the states lies in shells that aren't named, such as most elements' outer s, or in no orbital, as between the atoms. Most metals' empty p shells aren't projected on, so their neighbours' counts and shares take in part of that weight.", "The d shell of Tb is wide enough to take in part of the neighbours' states, so its weight in the filled states can be too high.", "These states are calculated without spin–orbit coupling, which would split Te 5p.", "The remaining notes are on the crystal's structure and ground state.", "Tb is calculated as trivalent, with its 4f electrons held in the core, so their moment and levels are left out. Its PAW file is pslibrary's, regenerated with an added f projector that was set by agreement with VASP.", "The gap in r²SCAN+rVV10 is typically 20 to 30% too narrow, by our tests.", "With spin–orbit coupling a gap in r²SCAN+rVV10 is usually too narrow, so it needn't be nearer the real one than the gap without.", "The ground state's values with spin–orbit coupling are our DFT code's without it, plus the changes that VASP finds in r²SCAN, since our DFT code can't add it with our PAW files that hold 4f electrons in the core."], "caution": "The crystal's structure or ground state is in some doubt; see the notes after the results.", "structure": {"cell": {"a": 7.281, "b": 11.633, "c": 10.983}, "sites": [["Tb", "8e", 0.0236, 0.0908, 0.1771], ["Tb", "8e", 0.1646, 0.6536, 0.1165], ["N", "4c", 0.25, 0, 0.275], ["N", "4d", 0.156, 0.25, 0.25], ["Te", "4c", 0.25, 0, 0.6098], ["Te", "8e", 0.1307, 0.1621, 0.918]], "relaxed_in": "r²SCAN+rVV10", "starting_structure": "a calculated one from the Materials Project"}, "values": {"filled_shells": {"Tb 5d": {"electrons_per_atom": 1.7, "centre_eV": -2.45, "lower_mark_eV": -6.2, "upper_mark_eV": -1.2}, "N 2p": {"electrons_per_atom": 4.0, "centre_eV": -2.22, "lower_mark_eV": -3.3, "upper_mark_eV": -1.1}, "Te 5s": {"electrons_per_atom": 1.7, "centre_eV": -10.47, "lower_mark_eV": -10.9, "upper_mark_eV": -9.7}, "Te 5p": {"electrons_per_atom": 4.7, "centre_eV": -2.01, "lower_mark_eV": -3.6, "upper_mark_eV": -0.7}}, "shares_within_0.3_eV_of_the_valence_band_top_percent": {"Te 5p": 74, "N 2p": 15, "Tb 5d": 8, "the rest": 3}, "shares_within_0.3_eV_of_the_conduction_band_bottom_percent": {"Tb 5d": 75, "Te 5p": 6, "N 2p": 4, "Te 5s": 1, "the rest": 14}, "shares_of_the_highest_filled_state_percent": {"Te 5p": 76, "N 2p": 18, "Tb 5d": 4, "the rest": 2}, "shares_of_the_lowest_empty_state_percent": {"Tb 5d": 77, "Te 5p": 4, "N 2p": 3, "Te 5s": 1, "the rest": 14}}, "ground_state": {"method": "r²SCAN+rVV10", "program": "our DFT code", "energy_above_hull_meV_per_atom": 0, "magnetic_order_without_4f_moments": "none"}, "notes_on_the_results": {"notes": ["The remaining notes are on the crystal's structure and ground state.", "The ground state's band edges weren't searched for again with spin–orbit coupling, so its gap with that may be too wide."]}, "run_times": {"this_property": ["Our DFT code, r²SCAN+rVV10 single point with density of states (36 atoms, 36 k-points, 200-point k-mesh for the density of states): 2.5 min on 16 vCPUs (AMD EPYC)."]}}